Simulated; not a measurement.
{"material": "amorphous Si₁O₁.₄₅N₀.₃₆ on monolayer WS₂", "family": "amorphous insulators on monolayer channels", "design": {"channel": "WS2", "host": "Si", "guest": null, "share": 0.1, "nitrogen": 0.2}, "what": "one periodic stack of amorphous Si₁O₁.₄₅N₀.₃₆ and monolayer WS₂, with two interfaces", "formula": "W12H8N18O71S24Si47", "method": "A stack is periodic, with one perfect trigonal prismatic sheet of 12 formula units between the two faces of a film of the insulator. The film was melted and quenched alone by the learned potential PET-MAD, with every mass set to 25 u, and four hydrogens on each face, which extra anions balance (two H₂O in an oxide). Restraints kept it within 21 Å, the anions apart, and each hydrogen on an anion near its face. That potential, with D3's dispersion, laid the sheet on the film and set the stack's height. Then r²SCAN+rVV10 relaxed its atoms for up to about eight steps at Γ, and r²SCAN at one other k-point lined up the sheet and the film's middle by the potentials at their atoms. The insulator's edges are medians over 6 cells of the glass alone, which PET-MAD quenched and r²SCAN relaxed. They are from PBE0 with 1/ε∞ of exact exchange, in one snapshot of PET-MAD's zero-point and 300 K vibrations. The sheet is cut from the 2H crystal, as r²SCAN+rVV10 relaxes that. Its edges are the free sheet's in HSE06, each moved as spin–orbit coupling moves r²SCAN's. The code is our DFT code, but for the crystal, the spin–orbit shifts and the glass's ε∞, which are VASP's.", "check_against_measurements": {"summary": "This method failed its check, against 20 barriers for holes by photoemission on MoS₂ and WS₂ of one or more layers. A change of insulator was 1.31 eV off (root mean square), where 0.5 was allowed and predicting no change gives 1.28. The values were 1.0 eV off, and the worst, one each of TiO₂ and ZnO, 2.5 eV. Three changes of channel on silica were 0.95 eV off, against 0.57. Six conduction edges by internal photoemission were from 0.4 eV too low to 1.4 eV too high. These figures are from before hydrogen was tethered to the anions in the melt. The channel's gap, which the barrier for electrons subtracts, is unchecked, as are the density, the permittivity and the bonds.", "properties": {}}, "caveats": ["The barriers rest on the dipoles of the film's faces, which the potential and the assumed amount of hydrogen set, and the standard errors leave that out. The potential feels no long-range field, and nothing keeps a film unpolarised. So a stack's barriers are for the film's middle, between faces whose own can differ by 2 eV. An insulator that is grown on a sheet may meet it quite differently, and its screening of the sheet's gap isn't included.", "A stack has a gap if r²SCAN gives it over 0.3 eV at its one k-point. The others are averaged in, and the mean is unsound if they are the majority.", "By our own rule, a cell is partly crystallised if its cations' strongest Bragg peak is over half a perfect crystal's. Glassy ones have 0.15 to 0.4 of it, and some lie between.", "The hybrid's gaps of these glasses can miss those of real films by about 2 eV either way. Silica's is 9.9 eV against a measured 8.9 (Afanas'ev and Stesmans, 2000).", "The quick quench leaves defects in some films, such as molecules of water, or silicon with under four anions."], "against_photoemission": "This very pair wasn't compared. In the check's SiO₂ on monolayer WS₂, the barrier for holes is 0.97 eV above one group's measured value. In the check's SiO₂ on multilayer WS₂, the insulator's conduction edge over the channel's valence edge is 0.59 eV above one group's measured value, and the barrier for holes is 0.85 eV above one group's measured value. Nitrogen moves the valence edge, and this design may miss by another amount.", "this_stack": {"electron_barrier_ev": 2.721, "hole_barrier_ev": 2.586, "r2scan_gap_at_one_k_point_ev": 0.022}, "mean_of_all_stacks": {"electron_barrier_ev": 2.505, "hole_barrier_ev": 2.801, "percent_with_a_gap": 81.25}, "partly_crystallised": false, "strongest_bragg_peak_of_the_cations": 0.204, "closest_pair_across_without_hydrogen": {"atoms": "S–O", "angstrom": 2.85}, "hydrogens_on_no_anion": 0, "oxygens_with_two_or_more_hydrogens": 0, "silicons_with_under_four_anions": 2, "quench_ps": 13.8, "structure_from_learned_potential": {"lattice_angstrom": [[10.97, 0.0, 0.0], [-5.485, 9.5, 0.0], [0.0, 0.0, 26.329]], "sites_fractional": [["W", 0.1651, 0.6629, 0.0512], ["S", 0.8326, 0.3299, 0.991], ["S", 0.8307, 0.3278, 0.1097], ["W", 0.3328, 0.9954, 0.0499], ["S", 0.998, 0.6626, 0.9917], ["S", 0.9977, 0.6622, 0.1106], ["W", 0.1649, 0.1638, 0.0501], ["S", 0.8289, 0.8259, 0.9924], ["S", 0.8311, 0.8296, 0.1105], ["W", 0.3314, 0.4961, 0.0508], ["S", 0.9978, 0.1638, 0.9915], ["S", 0.9984, 0.1628, 0.1096], ["W", 0.4976, 0.8285, 0.0505], ["S", 0.1658, 0.4977, 0.9919], ["S", 0.1648, 0.4957, 0.1104], ["W", 0.4978, 0.3284, 0.0498], ["S", 0.163, 0.9953, 0.992], ["S", 0.1653, 0.9957, 0.1083], ["W", 0.6633, 0.661, 0.0515], ["S", 0.331, 0.3299, 0.9906], ["S", 0.3319, 0.3288, 0.1093], ["W", 0.8309, 0.995, 0.0504], ["S", 0.4982, 0.6614, 0.9914], ["S", 0.4969, 0.6624, 0.1105], ["W", 0.6645, 0.162, 0.0498], ["S", 0.3307, 0.8276, 0.991], ["S", 0.3325, 0.8304, 0.1101], ["W", 0.8316, 0.4955, 0.0509], ["S", 0.4985, 0.1623, 0.9901], ["S", 0.4985, 0.1626, 0.1091], ["W", 0.996, 0.827, 0.0509], ["S", 0.6656, 0.4964, 0.9912], ["S", 0.6638, 0.4936, 0.1103], ["W", 0.999, 0.3304, 0.0506], ["S", 0.665, 0.9949, 0.9907], ["S", 0.665, 0.9965, 0.1094], ["O", 0.2266, 0.144, 0.6544], ["Si", 0.6147, 0.9779, 0.3814], ["O", 0.5096, 0.4627, 0.3489], ["O", 0.2888, 0.9682, 0.7023], ["Si", 0.0003, 0.4476, 0.5225], ["O", 0.4682, 0.8369, 0.404], ["Si", 0.2937, 0.5875, 0.7695], ["N", 0.1411, 0.9093, 0.879], ["O", 0.7133, 0.2317, 0.6462], ["Si", 0.1555, 0.8501, 0.7357], ["O", 0.2642, 0.863, 0.2412], ["O", 0.4633, 0.4418, 0.4512], ["O", 0.7973, 0.685, 0.5567], ["O", 0.2569, 0.4763, 0.3167], ["Si", 0.5557, 0.8507, 0.7321], ["Si", 0.3296, 0.1342, 0.6969], ["Si", 0.4192, 0.3677, 0.3969], ["N", 0.9113, 0.316, 0.5597], ["O", 0.3423, 0.8325, 0.8677], ["Si", 0.1826, 0.7901, 0.8512], ["N", 0.6249, 0.0148, 0.8363], ["Si", 0.1866, 0.7065, 0.2674], ["Si", 0.9053, 0.1303, 0.2856], ["Si", 0.4657, 0.5639, 0.4849], ["O", 0.9367, 0.9775, 0.9016], ["O", 0.9322, 0.8748, 0.3743], ["O", 0.7751, 0.7963, 0.6441], ["O", 0.393, 0.5085, 0.5401], ["Si", 0.3247, 0.5265, 0.2604], ["O", 0.5818, 0.933, 0.4901], ["Si", 0.8315, 0.0794, 0.7243], ["O", 0.9125, 0.8072, 0.8242], ["O", 0.5243, 0.1695, 0.3129], ["Si", 0.8758, 0.3112, 0.3276], ["Si", 0.0399, 0.4616, 0.8465], ["Si", 0.0164, 0.9445, 0.8559], ["Si", 0.2296, 0.8971, 0.4346], ["Si", 0.0862, 0.1582, 0.6568], ["O", 0.2409, 0.7188, 0.3268], ["N", 0.5329, 0.9357, 0.3213], ["N", 0.33, 0.9628, 0.3794], ["O", 0.2639, 0.3891, 0.2231], ["O", 0.7846, 0.4671, 0.701], ["O", 0.1968, 0.2145, 0.3003], ["O", 0.2693, 0.5803, 0.6174], ["Si", 0.8455, 0.3452, 0.6126], ["O", 0.5381, 0.97, 0.6999], ["O", 0.7859, 0.7036, 0.7318], ["O", 0.071, 0.0812, 0.8181], ["O", 0.064, 0.6889, 0.7156], ["Si", 0.8722, 0.6049, 0.5802], ["O", 0.7741, 0.442, 0.5926], ["Si", 0.6034, 0.5895, 0.3099], ["O", 0.0561, 0.9197, 0.7402], ["O", 0.4952, 0.5921, 0.2666], ["O", 0.2166, 0.1192, 0.214], ["O", 0.5481, 0.0514, 0.2241], ["O", 0.6149, 0.1208, 0.3985], ["O", 0.4936, 0.2446, 0.6837], ["Si", 0.7824, 0.7214, 0.4989], ["O", 0.8036, 0.6062, 0.4635], ["Si", 0.8539, 0.529, 0.2812], ["O", 0.7421, 0.5888, 0.2879], ["Si", 0.9531, 0.6077, 0.4653], ["Si", 0.8141, 0.9478, 0.6211], ["O", 0.4879, 0.7093, 0.8687], ["Si", 0.1542, 0.4713, 0.6593], ["O", 0.855, 0.9681, 0.2977], ["O", 0.8836, 0.3189, 0.8405], ["O", 0.2723, 0.1719, 0.7491], ["O", 0.5499, 0.7233, 0.6974], ["N", 0.5406, 0.9976, 0.5954], ["O", 0.1329, 0.3192, 0.6435], ["O", 0.7982, 0.1865, 0.7577], ["Si", 0.4789, 0.1293, 0.3726], ["O", 0.3872, 0.6387, 0.4574], ["Si", 0.6752, 0.6879, 0.6871], ["Si", 0.6127, 0.4052, 0.7018], ["Si", 0.3079, 0.5875, 0.5594], ["Si", 0.6178, 0.4052, 0.8174], ["N", 0.0593, 0.7494, 0.4284], ["N", 0.0542, 0.6187, 0.8681], ["O", 0.984, 0.0434, 0.6143], ["Si", 0.501, 0.5819, 0.8376], ["Si", 0.4836, 0.8451, 0.8386], ["Si", 0.7296, 0.1863, 0.8154], ["O", 0.9807, 0.6099, 0.5316], ["N", 0.9957, 0.2557, 0.3349], ["O", 0.2517, 0.3165, 0.3908], ["N", 0.0085, 0.126, 0.7184], ["O", 0.3076, 0.8451, 0.4739], ["Si", 0.0812, 0.0353, 0.502], ["Si", 0.9438, 0.5729, 0.6794], ["Si", 0.7828, 0.6864, 0.7931], ["O", 0.7256, 0.911, 0.5671], ["Si", 0.3739, 0.8483, 0.3524], ["O", 0.6329, 0.2638, 0.8214], ["O", 0.5972, 0.5236, 0.6691], ["O", 0.0195, 0.6504, 0.2652], ["O", 0.7567, 0.9736, 0.3883], ["N", 0.778, 0.0459, 0.6612], ["O", 0.1701, 0.5297, 0.524], ["O", 0.4189, 0.7543, 0.5415], ["Si", 0.4286, 0.8001, 0.4734], ["O", 0.0032, 0.1734, 0.235], ["O", 0.6267, 0.6906, 0.4886], ["O", 0.2428, 0.5355, 0.7113], ["N", 0.915, 0.8818, 0.4803], ["O", 0.9515, 0.6765, 0.6318], ["N", 0.7719, 0.1697, 0.2892], ["Si", 0.6296, 0.0587, 0.6488], ["Si", 0.5912, 0.0837, 0.2828], ["N", 0.4245, 0.7693, 0.7765], ["O", 0.5626, 0.4031, 0.7594], ["Si", 0.1024, 0.0793, 0.7581], ["N", 0.8723, 0.4535, 0.3337], ["Si", 0.583, 0.9186, 0.5537], ["Si", 0.8023, 0.8834, 0.3508], ["O", 0.6644, 0.7335, 0.3427], ["O", 0.3667, 0.5089, 0.798], ["O", 0.2619, 0.6256, 0.2401], ["Si", 0.1719, 0.2237, 0.2396], ["O", 0.9605, 0.4637, 0.462], ["O", 0.7938, 0.4235, 0.2321], ["N", 0.1642, 0.0076, 0.4474], ["O", 0.7228, 0.9283, 0.7514], ["N", 0.9902, 0.4572, 0.6544], ["O", 0.1994, 0.8275, 0.7912], ["O", 0.1399, 0.5257, 0.7964], ["O", 0.1226, 0.4126, 0.8868], ["O", 0.7793, 0.5443, 0.8134], ["Si", 0.9997, 0.8701, 0.4281], ["O", 0.4515, 0.2405, 0.4006], ["Si", 0.1739, 0.3176, 0.3392], ["O", 0.6432, 0.6902, 0.8069], ["N", 0.5274, 0.4496, 0.8599], ["H", 0.2162, 0.9167, 0.2408], ["H", 0.7624, 0.4515, 0.2025], ["H", 0.4492, 0.9827, 0.2188], ["H", 0.2033, 0.0963, 0.1781], ["H", 0.8609, 0.9924, 0.8909], ["H", 0.9646, 0.6133, 0.8808], ["H", 0.1298, 0.3326, 0.876], ["H", 0.2268, 0.9912, 0.8949]]}, "structure_after_r2scan": {"lattice_angstrom": [[10.97, 0.0, 0.0], [-5.485, 9.5, 0.0], [0.0, 0.0, 26.329]], "sites_fractional": [["W", 0.0553, 0.6143, 0.0511], ["S", 0.7224, 0.281, 0.9906], ["S", 0.7212, 0.2802, 0.1101], ["W", 0.2228, 0.9473, 0.0512], ["S", 0.8886, 0.6144, 0.9912], ["S", 0.8875, 0.6131, 0.1104], ["W", 0.0546, 0.1142, 0.0503], ["S", 0.7223, 0.7803, 0.9906], ["S", 0.7207, 0.7804, 0.11], ["W", 0.2215, 0.448, 0.0501], ["S", 0.8886, 0.1157, 0.991], ["S", 0.8878, 0.1137, 0.11], ["W", 0.3888, 0.7802, 0.0502], ["S", 0.0542, 0.4484, 0.9914], ["S", 0.0556, 0.4476, 0.1106], ["W", 0.3887, 0.2808, 0.0502], ["S", 0.0563, 0.9469, 0.9924], ["S", 0.055, 0.9478, 0.1104], ["W", 0.5549, 0.6138, 0.0501], ["S", 0.2213, 0.2807, 0.9905], ["S", 0.2214, 0.2811, 0.1092], ["W", 0.722, 0.9472, 0.0501], ["S", 0.388, 0.6136, 0.9903], ["S", 0.3887, 0.6138, 0.1098], ["W", 0.5559, 0.1137, 0.0501], ["S", 0.2217, 0.7808, 0.9913], ["S", 0.223, 0.7804, 0.1105], ["W", 0.7211, 0.4469, 0.0504], ["S", 0.3883, 0.1134, 0.9908], ["S", 0.3912, 0.1152, 0.1099], ["W", 0.8879, 0.7804, 0.0509], ["S", 0.5552, 0.4472, 0.9906], ["S", 0.5545, 0.4472, 0.11], ["W", 0.8885, 0.2814, 0.0508], ["S", 0.5553, 0.9468, 0.9903], ["S", 0.5554, 0.9468, 0.1095], ["O", 0.2523, 0.1579, 0.6558], ["Si", 0.6453, 0.9892, 0.3807], ["O", 0.5395, 0.4713, 0.3492], ["O", 0.3152, 0.9826, 0.7044], ["Si", 0.0294, 0.4618, 0.5225], ["O", 0.499, 0.8474, 0.4034], ["Si", 0.3181, 0.6047, 0.7693], ["N", 0.1632, 0.926, 0.8818], ["O", 0.7438, 0.2449, 0.646], ["Si", 0.1794, 0.8644, 0.737], ["O", 0.2976, 0.8716, 0.2432], ["O", 0.4887, 0.452, 0.4511], ["O", 0.8216, 0.694, 0.5552], ["O", 0.2878, 0.4807, 0.3163], ["Si", 0.5804, 0.8673, 0.7316], ["Si", 0.3551, 0.1481, 0.6983], ["Si", 0.4485, 0.3762, 0.397], ["N", 0.9386, 0.3283, 0.5591], ["O", 0.3741, 0.8613, 0.868], ["Si", 0.2093, 0.8108, 0.8535], ["N", 0.6544, 0.0322, 0.8352], ["Si", 0.2169, 0.7132, 0.2681], ["Si", 0.9333, 0.1393, 0.2847], ["Si", 0.4932, 0.5752, 0.4844], ["O", 0.9419, 0.979, 0.8995], ["O", 0.9627, 0.8865, 0.3735], ["O", 0.8024, 0.808, 0.6438], ["O", 0.4234, 0.5231, 0.5403], ["Si", 0.3551, 0.5323, 0.26], ["O", 0.6116, 0.9449, 0.4894], ["Si", 0.8584, 0.0957, 0.7249], ["O", 0.9443, 0.8198, 0.8229], ["O", 0.5553, 0.1827, 0.3134], ["Si", 0.9092, 0.3228, 0.3272], ["Si", 0.0693, 0.4803, 0.8476], ["Si", 0.0368, 0.9566, 0.8569], ["Si", 0.2593, 0.9088, 0.4338], ["Si", 0.1126, 0.1731, 0.6576], ["O", 0.2721, 0.7265, 0.3275], ["N", 0.5632, 0.9483, 0.3209], ["N", 0.3602, 0.9739, 0.3788], ["O", 0.2963, 0.3947, 0.2229], ["O", 0.81, 0.4821, 0.7003], ["O", 0.2238, 0.2181, 0.2985], ["O", 0.2982, 0.5942, 0.6175], ["Si", 0.8749, 0.3595, 0.6119], ["O", 0.5631, 0.9859, 0.699], ["O", 0.8092, 0.717, 0.7323], ["O", 0.0931, 0.0943, 0.8191], ["O", 0.0896, 0.7045, 0.7154], ["Si", 0.8985, 0.617, 0.5794], ["O", 0.8012, 0.4544, 0.5924], ["Si", 0.6335, 0.5973, 0.3098], ["O", 0.0813, 0.9357, 0.7401], ["O", 0.5257, 0.6001, 0.2665], ["O", 0.2313, 0.1174, 0.211], ["O", 0.5779, 0.0689, 0.2239], ["O", 0.6457, 0.1314, 0.3985], ["O", 0.519, 0.2575, 0.6838], ["Si", 0.8092, 0.7298, 0.497], ["O", 0.8304, 0.6143, 0.462], ["Si", 0.8851, 0.5373, 0.2826], ["O", 0.7714, 0.5952, 0.2881], ["Si", 0.9806, 0.6173, 0.4637], ["Si", 0.8415, 0.9599, 0.6212], ["O", 0.5104, 0.726, 0.8679], ["Si", 0.1812, 0.4865, 0.6591], ["O", 0.8835, 0.9768, 0.2964], ["O", 0.911, 0.338, 0.8407], ["O", 0.2983, 0.1868, 0.7506], ["O", 0.579, 0.7411, 0.6978], ["N", 0.5706, 0.0127, 0.5942], ["O", 0.1587, 0.3334, 0.6438], ["O", 0.8261, 0.2054, 0.7571], ["Si", 0.5098, 0.1406, 0.3729], ["O", 0.414, 0.6496, 0.4572], ["Si", 0.701, 0.7014, 0.6869], ["Si", 0.638, 0.4193, 0.701], ["Si", 0.3374, 0.6012, 0.5595], ["Si", 0.6422, 0.419, 0.8158], ["N", 0.0886, 0.7595, 0.4278], ["N", 0.0871, 0.6373, 0.8707], ["O", 0.0107, 0.0587, 0.6149], ["Si", 0.5265, 0.6011, 0.8366], ["Si", 0.5065, 0.8608, 0.838], ["Si", 0.7606, 0.2083, 0.8144], ["O", 0.0069, 0.6203, 0.5308], ["N", 0.0256, 0.2629, 0.3345], ["O", 0.2803, 0.3192, 0.3898], ["N", 0.0344, 0.1414, 0.7191], ["O", 0.3378, 0.857, 0.473], ["Si", 0.1093, 0.0348, 0.5037], ["Si", 0.9702, 0.5878, 0.679], ["Si", 0.8103, 0.7018, 0.7935], ["O", 0.7531, 0.9232, 0.5673], ["Si", 0.4045, 0.8594, 0.3518], ["O", 0.6578, 0.2781, 0.8203], ["O", 0.6214, 0.5374, 0.6685], ["O", 0.0502, 0.6592, 0.2662], ["O", 0.7866, 0.9835, 0.3874], ["N", 0.8018, 0.0548, 0.6621], ["O", 0.1994, 0.5443, 0.5242], ["O", 0.449, 0.7681, 0.5417], ["Si", 0.4585, 0.8122, 0.4722], ["O", 0.0307, 0.1852, 0.234], ["O", 0.6545, 0.7021, 0.4865], ["O", 0.268, 0.5519, 0.7113], ["N", 0.9434, 0.89, 0.4796], ["O", 0.9777, 0.6904, 0.631], ["N", 0.8018, 0.181, 0.2896], ["Si", 0.6564, 0.0728, 0.6484], ["Si", 0.6217, 0.0975, 0.2827], ["N", 0.4493, 0.7867, 0.7761], ["O", 0.5868, 0.4184, 0.7584], ["Si", 0.1277, 0.0942, 0.7593], ["N", 0.9012, 0.4622, 0.3358], ["Si", 0.6109, 0.9296, 0.5527], ["Si", 0.8316, 0.8931, 0.3497], ["O", 0.6949, 0.7422, 0.3422], ["O", 0.3945, 0.5271, 0.7966], ["O", 0.2895, 0.6301, 0.2408], ["Si", 0.1977, 0.2292, 0.238], ["O", 0.9906, 0.4747, 0.4616], ["O", 0.8275, 0.4283, 0.2345], ["N", 0.1931, 0.0174, 0.448], ["O", 0.7456, 0.9477, 0.7538], ["N", 0.0177, 0.4728, 0.654], ["O", 0.2188, 0.8394, 0.7929], ["O", 0.1661, 0.5458, 0.7968], ["O", 0.1521, 0.4277, 0.8861], ["O", 0.8019, 0.5571, 0.8137], ["Si", 0.0294, 0.8804, 0.4273], ["O", 0.4837, 0.2512, 0.4023], ["Si", 0.2034, 0.3218, 0.3382], ["O", 0.6741, 0.7103, 0.8094], ["N", 0.5504, 0.4649, 0.8578], ["H", 0.2461, 0.9215, 0.24], ["H", 0.8178, 0.4612, 0.2016], ["H", 0.4793, 0.9995, 0.2186], ["H", 0.1861, 0.0759, 0.1788], ["H", 0.8691, 0.9954, 0.8861], ["H", 0.016, 0.6327, 0.8964], ["H", 0.1474, 0.3408, 0.8763], ["H", 0.243, 0.0043, 0.9017]]}, "definitions": "The barrier for holes is the channel's valence edge less the insulator's, and that for electrons is the insulator's conduction edge less the channel's. By our own rule, the glass's valence edge passes over one filled level for every 20 anions, which in oxides usually puts it 0.2 to 0.7 eV under the highest, and with nitrogen can put it further. Its conduction edge passes over up to as many empty levels that are spread over fewer than ten atoms.", "run_times": ["r²SCAN and HSE06 on the channel in our DFT code, 2 runs (3 to 12 atoms): 22 to 28 s each on 16 vCPUs (AMD EPYC, Intel Xeon).", "melt, quench and vibrations of the glass with PET-MAD, 6 runs (121 atoms): 1,526 to 1,768 s each on 4 vCPUs (Intel Xeon).", "r²SCAN relaxation of the glass in our DFT code, 6 runs (121 atoms): 119 to 493 s each on 16 vCPUs (AMD EPYC, Intel Xeon).", "levels of the glass in our DFT code, once with HSE06 and twice with dielectric-dependent PBE0, 6 runs (121 atoms): 172 to 542 s each on 16 vCPUs (AMD EPYC, Intel Xeon).", "melt and quench of the film with PET-MAD, 16 runs (144 atoms): 1,155 to 2,619 s each on 4 vCPUs (AMD EPYC, Intel Xeon).", "relaxation of the sheet on the film with PET-MAD and D3, 16 runs (180 atoms): 574 to 1,350 s each on 4 vCPUs (AMD EPYC).", "r²SCAN+rVV10 relaxation of the stack in our DFT code, 16 runs (180 atoms): 76 to 167 s each on 16 vCPUs (AMD EPYC)."]}